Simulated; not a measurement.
{"formula": "K3LiPb3O8", "space_group": "R-3m", "property": "band gap under pressure", "method": {"name": "r²SCAN, from cells of slightly less and more volume with the shape and atoms relaxed, at 0 K", "program": "dft", "known_error": "In our tests of r²SCAN on nine mostly stiff crystals without moments, the gap's dE/d ln V was on average 1.0 eV from the measured one and its dE/dP 7 meV per GPa, though a soft crystal's error per GPa can be many times that."}, "notes": ["The slopes leave out spin–orbit coupling, which can change them.", "The remaining notes are on the crystal's structure and ground state.", "The gap in r²SCAN is typically 20 to 30% too narrow, by our tests."], "values": {"gap_slope_with_pressure_meV_per_GPa": 51.6, "gap_slope_with_log_volume_eV": -3.6, "least_direct_gap_slope_with_log_volume_eV": -3.6, "hydrostatic_bulk_modulus_GPa": 69.9}, "structure": {"cell": {"a": 6.62, "c": 18.562}, "sites": [["K", "9d", 0.5, 0, 0.5], ["Li", "3a", 0, 0, 0], ["Pb", "9e", 0.5, 0, 0], ["O", "6c", 0, 0, 0.266], ["O", "18h", 0.1617, 0.8383, 0.6076]], "relaxed_in": "r²SCAN", "starting_structure": "a calculated one from the Alexandria database"}, "ground_state": {"method": "r²SCAN", "program": "dft", "energy_above_hull_meV_per_atom": 27, "band_gap_eV": 1.58, "band_gap_with_spin_orbit_eV": 1.59, "magnetic_order": "none"}, "notes_on_the_results": {"notes": ["With 2% less and more volume (steps of 0.02 in ln V), and the shape and atoms relaxed, the pressure changes by +1.47 and −1.33 GPa, which is a bulk modulus of 69.9 GPa. Each 1% of volume changes a by 0.27% and c by 0.46%.", "The r²SCAN gap changes by +73 meV when squeezed and by −71 meV when stretched, so dE/d ln V is −3.60 eV and dE/dP is 51.6 meV per GPa.", "The gap stays direct, so the least direct gap has nearly the same slope."]}, "run_times": {"this_property": ["r²SCAN relaxation in a fixed cell, 5 runs (15 atoms, 196 k-points): from 5 s (1 step) to 18 s (3 steps) on 16 vCPUs, summing to 58 s.", "r²SCAN single point with band energies, 3 runs (15 atoms, 50 k-points, bands at 26 k-points): 13 s each on 4 vCPUs (Intel Xeon), summing to 39 s.", "Together these used 18 vCPU-minutes."]}}